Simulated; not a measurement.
{"material": "amorphous SiO₂/largely crystalline HfO₂ with an oxide layer of 50% Mg and 50% Rb", "family": "dipole layers between amorphous silica and largely crystalline hafnia", "design": {"dopant": "Rb", "codopant": "Mg", "share": 50}, "added_cations_1e14_per_cm2": {"Mg": 3.63, "Rb": 3.63}, "method": "Learned potentials made this structure. NEP89 quenched the two films, and PET-MAD relaxed them, and then, with every mass set to 25 u, melted the middle of the stack at 5000 K, held it at 3200 K for 4.5 ps, cooled it to 1400 K in 9 ps and then to 100 K, and relaxed it. r²SCAN at 500 eV (PAW, Γ point, dipole correction) then relaxed it for up to 12 steps, towards 0.12 eV/Å. Atoms tagged 0 stayed where the potentials put them, and those tagged 2 moved as one body. The undoped stacks' and crystalline oxides' values were calculated beforehand in the DFT code, with the same PAW files. A threshold shift is the vacuum step of a blank, which is the same stack with a layer of HfO₂, less this stack's.", "check_against_measurements": "This method missed its check: for six elements, differences between mean shifts were 0.32 V off, where 0.25 was allowed and predicting no change gives 0.44. That supports a large change's direction, and not its size. The other quantities are unchecked. No measured shift was compared for Rb.", "limits": "There is no silicon channel, gate metal or fixed charge, and the layer was put at the interface by hand. The potentials have no explicit long-range electrostatics. PET-MAD's energies favour large dipoles more than r²SCAN's do, so it probably exaggerates differences between layers. The slab's free faces can set its gap. The melt's height is fixed by an assumed volume for each oxide, which the added thickness mostly repeats.", "note": "This is one small glass. Its step scatters from glass to glass by 0.6 to 1.2 V, depending on the layer, so only the mean of many is a prediction. A state's shares are as the DFT code divides it among the atoms, and another division would give other shares.", "zero_of_the_shifts": "The blank only adds HfO₂ to HfO₂, which should shift nothing, yet its vacuum step lies 0.26 ± 0.05 V from that of the stack with no layer, for an unknown cause. So the zero of these shifts is unsure by about that much, and those from the blank were mostly more negative than the measured ones.", "threshold_shift_of_all_cells_V": {"mean": -1.329, "standard_error": 0.092, "cells": 126, "mean_from_the_stack_with_no_layer": -1.071}, "r2SCAN": {"vacuum_step_hafnia_less_silica_eV": -0.529, "slab_gap_eV": 4.252, "highest_filled_state_shares": {"Si": 0.0, "O": 0.92, "Hf": 0.05, "Rb": 0.01, "Mg": 0.02}, "lowest_empty_state_shares": {"Si": 0.0, "O": 0.4, "Hf": 0.6, "Rb": 0.0, "Mg": 0.0}, "threshold_shift_V": -1.613, "largest_force_left_eV_per_angstrom": 0.117, "dopants": {"Mg": {"effective_coordination_number": 4.34, "oxygen_bond_angstrom": 2.045, "share_of_its_oxygens_on_Si": 0.25, "share_of_its_oxygens_on_Hf": 0.94}, "Rb": {"effective_coordination_number": 6.07, "oxygen_bond_angstrom": 2.987, "share_of_its_oxygens_on_Si": 0.75, "share_of_its_oxygens_on_Hf": 0.39}}, "Si_O_Si_bridges": 43, "oxygens_on_one_Si": 10, "O_O_bonds": 0}, "structure_from_the_learned_potentials": {"cell_angstrom": [10.5, 10.5, 29.0], "elements": "Si Si O O O Si O Si Si O O Si O O Si O O O O O O Si O O Si Si Si Si O O O Si O O O O Si O Si O O O O O Si O O O Si O O Si O Si O O Si O O O Si O Si O O O O O Si O Si O Hf O Hf O O O O O O O O O Hf Hf Hf Hf O O O O O O O Hf Hf Hf O O O O O Hf Hf O O O O Hf O Hf O O O Hf O Hf Hf O Hf O O Hf O O O O Hf Hf Hf O Hf O O O O O Hf O Hf O O O O Rb Mg O Rb O Mg Mg Rb Mg O O O Rb", "tags": "11010011101110000100101101000010011000100000001101111100010111110011101111111111112121212122211211222122222122221212212212121221212111212111122211111111111111", "positions_angstrom": [[10.33, 0.831, 13.998], [5.747, 7.543, 9.604], [6.332, 1.3, 5.289], [10.106, 4.486, 13.725], [5.314, 8.679, 8.496], [4.929, 1.329, 6.143], [4.807, 1.955, 11.67], [7.697, 3.87, 10.642], [2.046, 9.952, 13.222], [9.841, 3.925, 7.016], [6.179, 4.196, 11.133], [8.862, 1.185, 11.524], [0.573, 3.494, 11.556], [1.359, 10.039, 5.536], [8.41, 9.022, 7.483], [3.289, 8.158, 5.716], [5.456, 6.79, 6.512], [8.765, 4.813, 11.408], [3.045, 9.826, 7.729], [9.927, 9.384, 7.054], [4.519, 6.639, 10.096], [8.284, 3.799, 7.478], [2.354, 1.701, 10.619], [2.506, 9.601, 14.727], [10.483, 0.13, 6.181], [10.412, 7.641, 12.628], [7.74, 1.018, 6.063], [6.879, 6.454, 7.207], [4.402, 2.863, 6.223], [0.426, 1.409, 7.051], [10.246, 1.128, 10.693], [3.821, 6.833, 6.495], [3.861, 0.31, 5.452], [3.912, 4.199, 12.767], [5.956, 3.274, 13.726], [8.003, 7.577, 6.878], [0.567, 2.962, 7.442], [3.082, 6.84, 7.973], [0.869, 2.318, 10.508], [7.867, 2.301, 7.05], [8.279, 9.181, 9.075], [9.19, 0.723, 5.31], [6.716, 6.516, 8.826], [3.444, 5.372, 5.869], [4.472, 10.071, 8.502], [1.948, 3.514, 6.868], [9.125, 1.446, 13.094], [4.296, 0.025, 10.007], [2.856, 9.693, 6.098], [0.385, 6.217, 11.922], [7.876, 2.322, 11.01], [3.383, 5.774, 9.202], [6.627, 8.165, 10.826], [0.131, 1.055, 16.711], [8.104, 3.951, 9.07], [0.556, 2.949, 9.06], [3.469, 4.04, 6.818], [1.209, 8.667, 12.546], [7.447, 10.14, 6.845], [7.482, 2.545, 17.92], [5.254, 3.424, 12.276], [3.346, 10.28, 12.293], [10.227, 4.725, 12.164], [0.052, 1.808, 15.281], [3.98, 4.497, 8.323], [5.157, 0.792, 7.676], [2.175, 5.457, 10.1], [7.975, 10.34, 11.397], [3.662, 0.932, 11.183], [7.414, 4.981, 6.782], [8.082, 8.905, 10.697], [9.246, 8.118, 11.519], [9.03, 3.957, 18.189], [1.926, 0.224, 19.75], [7.562, 1.35, 19.563], [4.146, 2.113, 17.713], [0.32, 8.323, 18.139], [7.582, 7.779, 17.86], [9.392, 0.262, 19.681], [2.236, 2.695, 20.04], [5.739, 7.604, 19.976], [9.205, 2.805, 20.025], [2.223, 9.565, 23.702], [3.914, 10.116, 18.355], [2.221, 2.881, 22.177], [3.652, 0.289, 16.273], [5.72, 8.13, 22.182], [7.522, 6.635, 19.487], [3.971, 6.727, 21.696], [5.681, 2.269, 19.936], [9.223, 9.561, 23.707], [7.471, 9.249, 21.89], [2.22, 1.505, 23.649], [9.103, 7.943, 20.064], [1.499, 0.158, 16.936], [3.973, 0.216, 23.274], [3.72, 1.301, 19.521], [0.498, 5.504, 15.214], [2.222, 6.755, 23.652], [0.472, 9.248, 21.887], [0.474, 6.728, 21.696], [0.042, 2.292, 17.797], [0.471, 3.998, 21.884], [5.721, 2.882, 22.177], [7.472, 0.214, 23.275], [2.219, 4.314, 23.703], [7.47, 6.729, 21.696], [2.257, 7.906, 20.088], [3.97, 1.478, 21.693], [7.472, 5.465, 23.276], [0.474, 1.477, 21.691], [9.222, 2.881, 22.176], [3.806, 1.738, 14.947], [5.723, 4.31, 23.706], [7.006, 10.172, 18.753], [3.971, 5.465, 23.278], [7.473, 1.477, 21.692], [8.903, 9.251, 18.393], [0.472, 5.464, 23.274], [9.222, 6.752, 23.65], [0.522, 1.568, 19.681], [3.972, 3.999, 21.889], [4.717, 4.83, 19.284], [9.222, 8.131, 22.181], [9.415, 0.022, 16.941], [3.975, 9.251, 21.885], [9.222, 1.501, 23.645], [10.08, 9.84, 14.454], [2.223, 8.131, 22.18], [5.584, 3.612, 18.054], [0.472, 0.216, 23.273], [4.158, 7.367, 17.728], [3.884, 6.588, 19.508], [2.379, 4.674, 15.319], [5.721, 9.559, 23.711], [5.233, 9.778, 16.086], [9.222, 4.312, 23.704], [9.48, 5.498, 19.405], [4.059, 3.632, 14.771], [7.234, 4.994, 18.31], [0.557, 6.799, 19.458], [5.723, 1.499, 23.644], [7.472, 3.999, 21.887], [5.719, 6.75, 23.652], [10.059, 7.194, 14.137], [3.24, 6.73, 12.489], [5.57, 8.912, 17.879], [2.061, 5.807, 18.625], [6.546, 0.487, 14.06], [5.029, 4.471, 16.312], [2.972, 6.08, 16.772], [2.109, 9.242, 18.561], [0.007, 6.422, 9.026], [0.756, 8.788, 15.616], [1.523, 7.059, 15.925], [1.191, 0.834, 13.096], [9.764, 4.904, 16.611], [7.351, 5.916, 15.251]]}, "structure_after_r2SCAN": {"cell_angstrom": [10.5, 10.5, 29.0], "elements": "Si Si O O O Si O Si Si O O Si O O Si O O O O O O Si O O Si Si Si Si O O O Si O O O O Si O Si O O O O O Si O O O Si O O Si O Si O O Si O O O Si O Si O O O O O Si O Si O Hf O Hf O O O O O O O O O Hf Hf Hf Hf O O O O O O O Hf Hf Hf O O O O O Hf Hf O O O O Hf O Hf O O O Hf O Hf Hf O Hf O O Hf O O O O Hf Hf Hf O Hf O O O O O Hf O Hf O O O O Rb Mg O Rb O Mg Mg Rb Mg O O O Rb", "tags": "11010011101110000100101101000010011000100000001101111100010111110011101111111111112121212122211211222122222122221212212212121221212111212111122211111111111111", "positions_angstrom": [[10.059, 0.844, 13.983], [5.719, 7.526, 9.596], [6.332, 1.3, 5.289], [9.887, 4.429, 13.735], [5.314, 8.679, 8.496], [4.929, 1.329, 6.143], [4.657, 1.934, 11.72], [7.564, 3.83, 10.624], [1.837, 9.953, 13.239], [9.841, 3.925, 7.016], [6.056, 4.15, 11.175], [8.711, 1.188, 11.477], [0.482, 3.482, 11.572], [1.359, 10.039, 5.536], [8.41, 9.022, 7.483], [3.289, 8.158, 5.716], [5.456, 6.79, 6.512], [8.644, 4.746, 11.408], [3.045, 9.826, 7.729], [9.927, 9.384, 7.054], [4.496, 6.62, 10.087], [8.284, 3.799, 7.478], [2.236, 1.651, 10.639], [2.206, 9.596, 14.765], [10.483, 0.13, 6.181], [10.248, 7.585, 12.612], [7.74, 1.018, 6.063], [6.879, 6.454, 7.207], [4.402, 2.863, 6.223], [0.426, 1.409, 7.051], [10.114, 1.148, 10.666], [3.821, 6.833, 6.495], [3.861, 0.31, 5.452], [3.689, 4.198, 12.721], [5.675, 3.322, 13.821], [8.003, 7.577, 6.878], [0.567, 2.962, 7.442], [3.082, 6.84, 7.973], [0.772, 2.305, 10.518], [7.867, 2.301, 7.05], [8.279, 9.181, 9.075], [9.19, 0.723, 5.31], [6.716, 6.516, 8.826], [3.444, 5.372, 5.869], [4.472, 10.071, 8.502], [1.948, 3.514, 6.868], [8.938, 1.537, 13.031], [4.216, 0.007, 10.014], [2.856, 9.693, 6.098], [0.273, 6.159, 11.958], [7.699, 2.255, 10.878], [3.36, 5.768, 9.196], [6.573, 8.152, 10.82], [-0.37, 0.991, 16.731], [8.104, 3.951, 9.07], [0.556, 2.949, 9.06], [3.469, 4.04, 6.818], [1.02, 8.644, 12.584], [7.447, 10.14, 6.845], [6.906, 2.53, 17.95], [5.068, 3.417, 12.324], [3.14, 10.253, 12.305], [10.088, 4.674, 12.186], [-0.361, 1.776, 15.312], [3.98, 4.497, 8.323], [5.157, 0.792, 7.676], [2.132, 5.471, 10.074], [7.904, 10.302, 11.404], [3.55, 0.889, 11.204], [7.414, 4.981, 6.782], [8.02, 8.893, 10.681], [9.174, 8.051, 11.438], [8.469, 3.959, 18.218], [1.31, 0.231, 19.74], [6.97, 1.355, 19.623], [3.569, 2.136, 17.788], [-0.279, 8.318, 18.23], [6.998, 7.773, 17.921], [8.797, 0.26, 19.715], [1.626, 2.696, 20.1], [5.15, 7.628, 20.043], [8.602, 2.812, 20.06], [1.606, 9.551, 23.765], [3.353, 10.133, 18.424], [1.604, 2.867, 22.239], [3.204, 0.323, 16.338], [5.104, 8.116, 22.245], [6.931, 6.637, 19.55], [3.355, 6.713, 21.759], [5.088, 2.282, 19.994], [8.606, 9.547, 23.77], [6.854, 9.235, 21.952], [1.604, 1.491, 23.712], [8.482, 7.938, 20.123], [0.984, 0.059, 16.91], [3.357, 0.202, 23.337], [3.115, 1.317, 19.579], [0.072, 5.49, 15.279], [1.605, 6.741, 23.715], [-0.145, 9.234, 21.949], [-0.142, 6.714, 21.758], [-0.502, 2.224, 17.824], [-0.146, 3.984, 21.947], [5.105, 2.868, 22.24], [6.856, 0.2, 23.338], [1.602, 4.3, 23.766], [6.853, 6.715, 21.759], [1.665, 7.923, 20.146], [3.354, 1.464, 21.756], [6.855, 5.451, 23.338], [-0.143, 1.463, 21.754], [8.605, 2.867, 22.239], [3.408, 1.798, 15.026], [5.106, 4.296, 23.768], [6.439, 10.182, 18.808], [3.354, 5.451, 23.34], [6.856, 1.463, 21.755], [8.338, 9.248, 18.444], [-0.144, 5.45, 23.337], [8.605, 6.738, 23.712], [-0.079, 1.571, 19.74], [3.355, 3.985, 21.951], [4.165, 4.868, 19.322], [8.605, 8.117, 22.243], [8.866, -0.003, 16.935], [3.358, 9.237, 21.948], [8.605, 1.487, 23.708], [9.719, 9.859, 14.401], [1.606, 8.117, 22.242], [5.026, 3.617, 18.121], [-0.144, 0.202, 23.335], [3.604, 7.382, 17.804], [3.297, 6.606, 19.584], [1.975, 4.707, 15.318], [5.104, 9.545, 23.774], [4.802, 9.85, 16.206], [8.606, 4.298, 23.766], [8.91, 5.502, 19.427], [3.662, 3.665, 14.742], [6.685, 4.989, 18.357], [-0.02, 6.801, 19.524], [5.106, 1.485, 23.707], [6.856, 3.985, 21.949], [5.102, 6.736, 23.714], [9.793, 7.174, 14.1], [3.093, 6.762, 12.414], [5.008, 8.92, 17.995], [1.493, 5.802, 18.714], [6.735, 0.921, 14.989], [4.558, 4.462, 16.352], [2.49, 6.054, 16.851], [1.536, 9.237, 18.571], [-0.068, 6.38, 9.053], [0.385, 8.779, 15.547], [1.025, 7.051, 16.061], [0.961, 0.824, 13.146], [9.251, 4.864, 16.624], [6.8, 6.126, 15.495]]}, "run_times": ["melt and quench of 2 cells with the learned potential PET-MAD, 64 runs (158 atoms): 4,064 to 5,571 s each on 4 vCPUs (AMD EPYC).", "r²SCAN relaxation, 126 runs (158 atoms): 115 to 1,168 s each on 16 vCPUs (AMD EPYC, Intel Xeon).", "HSE06 single point, 4 runs (158 atoms): 514 to 966 s each on 16 vCPUs (AMD EPYC, Intel Xeon)."]}